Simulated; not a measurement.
{"formula": "Ru3IrGa4", "space_group": "Pmmm", "property": "magnetic moments under pressure", "method": {"name": "r²SCAN, from cells of slightly less and more volume with the shape and atoms relaxed, at 0 K", "program": "dft", "known_error": "In our tests of r²SCAN on three strongly magnetic metals, the net moment's fall with pressure was within 12% of the measured one in two of them, but three times too small in YFe₂, and in 29 crystals whose d ln m/d ln V was 1 or more, another meta-GGA found no magnetic order in half, and typically differed by a factor of two in the rest."}, "notes": ["The values leave out spin–orbit coupling."], "caution": "The crystal's structure or ground state is in some doubt; see the notes after the results.", "structure": {"cell": {"a": 2.999, "b": 4.25, "c": 8.5}, "sites": [["Ru", "1a", 0, 0, 0], ["Ru", "2r", 0, 0.5, 0.2518], ["Ir", "1c", 0, 0, 0.5], ["Ga", "1f", 0.5, 0.5, 0], ["Ga", "1h", 0.5, 0.5, 0.5], ["Ga", "2s", 0.5, 0, 0.2463]], "relaxed_in": "r²SCAN", "starting_structure": "a calculated one from the Alexandria database"}, "values": {"log_moment_slope_with_log_volume": null, "hydrostatic_bulk_modulus_GPa": 231}, "ground_state": {"method": "r²SCAN", "program": "dft", "energy_above_hull_meV_per_atom": 12, "magnetic_order": "ferromagnetic", "kind_of_order_is_decided_in_this_method": false}, "notes_on_the_results": {"notes": ["With 2% less and more volume (steps of 0.02 in ln V), and the shape and atoms relaxed, in the same magnetic order, the pressure changes by +4.86 and −4.39 GPa, which is a bulk modulus of 231 GPa. Each 1% of volume changes a by 0.35%, b by 0.33% and c by 0.33%.", "The moments are too weak for a slope, at 0.044 μB per atom. From the squeezed cell to the stretched one, the integral of the spin density's size is 0.034, 0.044 and 0.052 μB per atom.", "The remaining notes are on the crystal's structure and ground state.", "The magnetic order is undecided, since the lowest states are too close to rank with confidence. DFT often gives a metal weak moments that the real one lacks, so this one's may not be real."]}, "run_times": {"this_property": ["r²SCAN relaxation in a fixed cell, 6 runs (8 atoms, 768 k-points, spin-polarised): from 15 s (2 steps) to 24 s (1 step) on 16 vCPUs, summing to 2.0 min."]}}